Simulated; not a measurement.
{"formula": "PdF4", "space_group": "Cmce", "property": "electric field gradients and quadrupole couplings", "method": {"name": "r²SCAN+rVV10", "program": "dft", "known_error": "In our tests on 74 crystals, 83 quadrupole couplings of various elements lay typically 10% from the measured ones, and within 25% four times in five, though small ones can be far off."}, "notes": ["The gradients are for atoms at rest. Vzz is the tensor's principal value of largest size. A site's number counts its element's sites in the structure's order."], "caution": "The crystal's structure or ground state is in some doubt; see the notes after the results.", "structure": {"cell": {"a": 5.391, "b": 9.394, "c": 4.593}, "sites": [["Pd", "4a", 0, 0, 0], ["F", "8e", 0.25, 0.0894, 0.25], ["F", "8f", 0, 0.1579, 0.7482]], "relaxed_in": "r²SCAN+rVV10", "starting_structure": "a calculated one from the Alexandria database"}, "values": {"sites": {"Pd": {"Vzz_1e21_V_per_m2": null}, "F1": {"Vzz_1e21_V_per_m2": 22.5, "asymmetry": 0.77, "Vzz_axis": "at 25° to its shortest bond (to Pd)"}, "F2": {"Vzz_1e21_V_per_m2": 25.8, "asymmetry": 0.04, "Vzz_axis": "towards a neighbouring Pd"}}}, "ground_state": {"method": "r²SCAN+rVV10", "program": "dft", "energy_above_hull_meV_per_atom": 77, "magnetic_order": "none"}, "notes_on_the_results": {"notes": ["In 10²¹ V/m², Vzz comes out as −16.6 (asymmetry 0.12) at Pd. That isn't given as a value, since it's what is left of large parts that cancel, on which our codes have disagreed.", "By Löwdin's projections, F1's p orbital along the axis of Vzz holds 1.62 electrons, and the two across it 1.91 each on average; F2's p orbital along the axis of Vzz holds 1.58 electrons, and the two across it 1.96 each on average. These counts move charge from anions to cations, so they compare only between sites with like neighbours, and to about 0.03 electron. In our tests such counts followed large changes of a gradient, but not always those of about 10%.", "The remaining notes are on the crystal's structure and ground state.", "The crystal's relaxation began in space group P2_1/c with 10 atoms in the primitive cell, and ended within 0.03 Å of the higher symmetry of space group Cmce.", "The crystal lies 77 meV per atom above another structure of this formula, one from the Materials Project in space group I4_1md.", "In our runs, under 1% of the halogen-rich crystals that began from a measured structure were metals without moments. So the real crystal may distort, split its valences or take moments, and have a gap, though HSE06 seldom opened one in such a metal's own structure."]}, "run_times": {"this_property": ["r²SCAN+rVV10 single point with electric field gradients, 2 runs (10 atoms): 18 s (1,728 k-points) and 39 s (3,240 k-points) on 16 vCPUs (Intel Xeon).", "r²SCAN+rVV10 single point (10 atoms, 810 k-points): 15 s on 16 vCPUs (Intel Xeon).", "Together these used 19 vCPU-minutes."]}}